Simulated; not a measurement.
{"formula": "Sc3Ga2", "space_group": "I4/mcm", "property": "magnetic ordering temperature, exchange couplings and magnons", "method": {"name": "r²SCAN linear response, with a classical Monte Carlo", "program": "The DFT code and UppASD 6.0.2"}, "notes": ["The spins are turned slightly, with all the electrons free to relax, and the energy is mapped on E = −Σ J e·e over pairs of unit vectors, so a positive J favours parallel spins.", "The response is on a k-mesh of 125 points, with 412 empty bands and a smearing of 0.1 eV.", "The model leaves out anisotropy, which can hold a collinear order against a small gain.", "The Curie–Weiss temperature is much rougher than an ordering temperature, and can have the wrong sign where couplings compete.", "A coupling's neighbours are the number of such pairs that an atom of its first site has, on average.", "An element's sites are numbered as they come in the structure."], "caution": "Some of these results are doubtful; see the notes after them.", "structure": {"cell": {"a": 10.812, "c": 13.909}, "sites": [["Sc", "8g", 0, 0.5, 0.147], ["Sc", "8h", 0.1694, 0.6694, 0], ["Sc", "32m", 0.0664, 0.2037, 0.136], ["Ga", "4a", 0, 0, 0.25], ["Ga", "4c", 0, 0, 0], ["Ga", "8h", 0.3819, 0.8819, 0], ["Ga", "16l", 0.1769, 0.6769, 0.1997]], "relaxed_in": "r²SCAN", "starting_structure": "a measured one from the Crystallography Open Database"}, "values": {"curie_temperature_K": null, "mean_field_temperature_K": null, "curie_weiss_temperature_K": -9.8, "model_keeps_the_order": false, "magnon_bandwidth_meV": null, "mean_spins_with_what_they_induce_μB": {"Sc2": 0.39, "Ga2": 0.27}, "chief_couplings": [{"pair": "Sc2–Ga2", "distance_Å": 4.02, "neighbours": 2, "spins": "opposed", "J_meV": -3.53}, {"pair": "Sc2–Ga2", "distance_Å": 7.47, "neighbours": 2, "spins": "opposed", "J_meV": 0.32}, {"pair": "Sc2–Ga2", "distance_Å": 8.03, "neighbours": 4, "spins": "opposed", "J_meV": 0.14}, {"pair": "Sc2–Sc2", "distance_Å": 5.18, "neighbours": 1, "spins": "parallel", "J_meV": -0.73}, {"pair": "Sc2–Sc2", "distance_Å": 5.68, "neighbours": 4, "spins": "parallel", "J_meV": 1.25}, {"pair": "Sc2–Sc2", "distance_Å": 8.03, "neighbours": 2, "spins": "parallel", "J_meV": 1.44}, {"pair": "Ga2–Ga2", "distance_Å": 6.95, "neighbours": 2, "spins": "parallel", "J_meV": -0.39}, {"pair": "Ga2–Ga2", "distance_Å": 7.65, "neighbours": 4, "spins": "parallel", "J_meV": -0.7}]}, "ground_state": {"method": "r²SCAN", "program": "dft", "energy_above_hull_meV_per_atom": 0, "magnetic_order": "ferromagnetic", "kind_of_order_is_decided_in_this_method": false}, "notes_on_the_results": {"notes": ["No d or f shell in it has a moment of over 0.25 μB, so the model takes the atoms with the largest moments for its spins. Such moments needn't act as rigid spins, so its temperatures may be far off.", "In this calculation it is a metal.", "All of one atom's couplings add up to: Sc2 +10.6, Ga2 +7.71 meV. In such a sum each counts as positive where it favours this order. The model fades them out between 7 and 14 Å, and each sum is of the faded ones, though the chief couplings are given whole. In the model, parallel spins lie 7.3 meV per spin above this order, with the structure held.", "Cooled in UppASD, the model ends in another collinear order, 1.5 meV per spin below this order. That gain is 23.6% of the cooled state's energy. In that state the Sc2–Sc2 pairs at 7.86 Å that are parallel in this order have a mean cosine of −1.00, and the Sc2–Ga2 pairs at 8.03 Å that are opposed in this order have a mean cosine of +1.00.", "In a classical Monte Carlo (UppASD) the cooled state orders at 26 K, against 49 K in mean field. Since that state isn't the collinear order that was calculated, neither of its temperatures is given as a value. Couplings from small turns may not hold so far from the calculated order, so they suggest only that turning some spins would lower it. Moments this small change their size as they turn, which the model leaves out, so the temperatures may be wrong by a factor of two or more. In a ferrimagnet the Curie–Weiss temperature describes only the susceptibility far above the transition, and says little about the transition itself.", "The remaining notes are on the crystal's structure and ground state.", "The magnetic order is undecided, since a rougher run with opposed spins, which are slight within the atomic spheres, ended near or below parallel spins and wasn't followed up. DFT often gives a metal weak moments that the real one lacks, so this one's may not be real."]}, "run_times": {"this_property": ["r²SCAN single point (40 atoms, 3×3×3 k-mesh, spin-polarised, light settings): 23 s on 16 vCPUs (AMD EPYC).", "r²SCAN single point with exchange couplings (40 atoms, 5×5×5 k-mesh, spin-polarised): 73 min on 32 vCPUs (AMD EPYC).", "UppASD, classical Heisenberg Monte Carlo temperature scan with the model's ground state (6 spins and 236 couplings per cell, supercells of some thousands of spins): 51 s on 16 vCPUs (AMD EPYC).", "Together these used 39 vCPU-hours."]}}